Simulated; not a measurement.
{"material": "amorphous Si₆₁Mg₂₈Al₁₁ oxide", "nominal_atomic_percent": {"Al": 4.13, "Mg": 10.51, "O": 62.48, "Si": 22.89}, "how_its_cells_were_made": "The learned potential PET-MAD-S 1.6 cooled 6 melts of about 100 atoms (starting temperature 3400 to 4400 K) at 76 to 96 K/ps, with its pressure corrected to DFT's, to 45% of their starting temperature, and then to 300 K in a few ps. VASP, in r²SCAN+rVV10 without spin, then relaxed each glass's atoms and volume at 0 K. Springs kept the hot anions from pairing. So fast a quench leaves more disorder than a real glass has, and the composition may really crystallise or unmix.", "cell": "Number 6 of 6. One cell's values scatter about the glass's.", "atoms_in_the_cell": {"Al": 4, "Mg": 10, "O": 62, "Si": 23}, "structure": {"method": "A learned potential's quench, last relaxed in r²SCAN+rVV10 by our DFT code.", "cubic_cell_side_angstrom": 10.866, "positions_angstrom": {"Al": [[4.6, 3.39, 9.59], [2.9, 10.21, 1.02], [6.75, 5.34, 3.89], [5.58, 9.33, 10.07]], "Mg": [[8.51, 3.34, 0.8], [8.13, 8.52, 5.96], [8.45, 7.32, 3.14], [2.32, 8.59, 6.35], [9.3, 5.76, 7.71], [0.6, 4.68, 1.73], [7.08, 6.45, 10.83], [7.85, 8.33, 8.79], [1.96, 6.27, 3.63], [2.62, 9.05, 9.2]], "O": [[10.13, 1.74, 0.03], [3.97, 9.84, 10.39], [2.68, 6.91, 9.81], [8.69, 6.5, 9.56], [9.29, 8.99, 7.38], [4.1, 7.74, 5.19], [6.57, 2.48, 4.22], [9.89, 5.58, 5.94], [2.16, 10.27, 5.01], [0.44, 2.38, 8.63], [4.83, 0.54, 6.75], [8.93, 10.02, 1.87], [2.01, 4.59, 8.63], [7.0, 4.61, 0.44], [1.88, 6.31, 1.56], [3.83, 9.13, 7.54], [5.69, 4.77, 2.68], [6.1, 9.19, 5.91], [8.71, 2.34, 8.92], [6.79, 0.3, 2.99], [6.42, 9.76, 0.87], [7.45, 4.56, 7.96], [4.31, 0.23, 1.8], [8.5, 5.44, 3.64], [6.74, 4.56, 5.53], [6.18, 2.7, 9.31], [8.71, 2.36, 2.54], [2.39, 1.55, 6.45], [6.58, 7.08, 4.32], [7.18, 2.27, 6.8], [0.25, 2.61, 2.24], [3.26, 5.34, 4.78], [2.87, 6.55, 7.22], [10.27, 0.02, 8.88], [1.78, 8.87, 0.22], [0.08, 0.08, 6.4], [4.44, 3.68, 0.45], [1.74, 0.76, 0.77], [10.43, 4.77, 9.16], [1.11, 9.05, 7.88], [0.24, 9.76, 3.19], [8.47, 9.41, 10.21], [6.15, 7.73, 9.83], [9.39, 0.65, 4.02], [9.73, 4.91, 0.77], [0.25, 5.31, 3.53], [5.41, 9.09, 3.26], [1.21, 3.41, 0.05], [4.7, 2.97, 6.17], [5.22, 6.02, 6.72], [6.23, 9.9, 8.46], [6.46, 2.46, 1.58], [8.84, 8.86, 4.22], [0.2, 6.93, 10.57], [2.69, 9.25, 2.55], [4.47, 5.05, 8.97], [0.78, 1.62, 4.38], [1.53, 7.9, 4.6], [7.66, 6.88, 7.02], [9.76, 3.3, 4.61], [7.94, 7.63, 1.35], [3.68, 2.29, 8.57]], "Si": [[5.61, 10.35, 2.24], [9.55, 10.06, 3.37], [0.73, 1.95, 0.81], [9.92, 5.85, 10.35], [1.69, 7.28, 0.27], [10.21, 2.07, 3.64], [10.62, 9.9, 7.63], [10.07, 1.53, 9.26], [1.32, 0.72, 5.57], [3.1, 5.79, 8.69], [0.87, 3.76, 9.32], [8.05, 9.18, 0.81], [5.2, 9.91, 7.22], [7.34, 2.91, 8.29], [3.86, 1.83, 7.05], [3.83, 6.25, 5.91], [6.72, 5.6, 6.9], [7.2, 1.84, 2.88], [6.23, 2.93, 5.69], [9.88, 4.92, 4.5], [5.77, 3.93, 1.28], [5.51, 8.3, 4.62], [1.68, 9.27, 3.75]]}}, "density": {"method": "The volume that VASP's r²SCAN+rVV10 gave after the learned potential's quench.", "known_error": "It was 4% from the measured density (root mean square) in 45 oxide glasses and dense films.", "g_per_cm3": 2.57}, "thermal_conductivity": {"method": "Calculated by the harmonic theory of Allen and Feldman, in r²SCAN+rVV10 without spin, by our plane-wave PAW DFT code. That relaxed the cell's atoms again at its volume, to 0.003 eV/Å, and found its force constants by perturbation theory, at 500 eV and Γ. They were interpolated to 4×4×4 wavevectors, with the long-ranged forces of the Born charges. A mode's diffusivity sums its couplings to the others by the heat flux, and we gave that sum's delta function a Gaussian's standard deviation of 1.5 meV, which is four spacings of the lower half of the modes. The modes have Bose–Einstein statistics, and the structure is frozen at every temperature. Anharmonicity, the long free paths of sound waves, any electrons' heat and a film's interfaces are left out.", "known_error": "It usually reads low, and it failed its check on films. For about 55 bulk oxide glasses at room temperature, it gave a median 0.8 of the measured value, and 0.65 to 1.1 for eight in ten. About a quarter of those were measured as diffusivities, which we multiplied by our own heat capacities. For 19 oxide and nitride films the median was 0.8 too, but that range was 0.5 to 1.6, and it predicted the changes between one laboratory's films no better than assuming none. In–Zn and In–Ga–Zn oxides read 0.45 to 0.75, and no oxide of Hf or Zr could be checked. Other temperatures are nearly unchecked, and the cold values can be much lower still, as Si₃N₄'s was at 100 K.", "at_300_k_w_per_m_k": 1.01, "along_x_y_and_z_at_300_k_w_per_m_k": [0.996, 0.905, 1.13], "by_temperature_w_per_m_k": {"100 K": 0.471, "150 K": 0.682, "200 K": 0.83, "250 K": 0.935, "300 K": 1.01, "400 K": 1.11, "500 K": 1.17, "600 K": 1.21}}, "dielectric_response": {"method": "Perturbation theory in r²SCAN+rVV10 by our DFT code, on a shifted 2×2×2 mesh, with the ions' part from the harmonic modes at Γ. One soft mode can dominate that part in a cell.", "known_error": "These weren't themselves checked against measurements. In 356 oxide cells both constants were a median 2% above those of a method in VASP, whose static constant erred by about 25% against measured oxides. That one was 1.6 to 1.8 times too high for five of nine films with much La or Zr, and only 0.4 to 0.6 of the four highest measured constants, those of Nb₂O₅, SrTa₂O₆, LaLuO₃ and a bismuth borate.", "electronic_dielectric_constant": 2.41, "static_dielectric_constant": 5.48, "mean_born_charges_e": {"Al": 2.72, "Mg": 1.98, "O": -1.67, "Si": 3.16}}, "run_times": ["r²SCAN+rVV10 relaxation, perturbation theory with a field and Allen–Feldman sums in our DFT code (99 atoms): 363 s on 16 vCPUs (AMD EPYC)."]}